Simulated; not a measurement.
{"material": "amorphous SiO₂/largely crystalline HfO₂ with an oxide layer of 75% Cs and 25% Ga", "family": "dipole layers between amorphous silica and largely crystalline hafnia", "design": {"dopant": "Ga", "codopant": "Cs", "share": 75}, "added_cations_1e14_per_cm2": {"Cs": 5.44, "Ga": 1.81}, "method": "Learned potentials made this structure. NEP89 quenched the two films, and PET-MAD relaxed them, and then, with every mass set to 25 u, melted the middle of the stack at 5000 K, held it at 3200 K for 4.5 ps, cooled it to 1400 K in 9 ps and then to 100 K, and relaxed it. r²SCAN at 500 eV (PAW, Γ point, dipole correction) then relaxed it for up to 12 steps, towards 0.12 eV/Å. Atoms tagged 0 stayed where the potentials put them, and those tagged 2 moved as one body. The undoped stacks' and crystalline oxides' values were calculated beforehand in the DFT code, with the same PAW files. A threshold shift is the vacuum step of a blank, which is the same stack with a layer of HfO₂, less this stack's.", "check_against_measurements": "This method missed its check: for six elements, differences between mean shifts were 0.32 V off, where 0.25 was allowed and predicting no change gives 0.44. That supports a large change's direction, and not its size. The other quantities are unchecked. No measured shift was compared for Cs. No measured shift was compared for Ga.", "limits": "There is no silicon channel, gate metal or fixed charge, and the layer was put at the interface by hand. The potentials have no explicit long-range electrostatics. PET-MAD's energies favour large dipoles more than r²SCAN's do, so it probably exaggerates differences between layers. The slab's free faces can set its gap. The melt's height is fixed by an assumed volume for each oxide, which the added thickness mostly repeats.", "note": "This is one small glass. Its step scatters from glass to glass by 0.6 to 1.2 V, depending on the layer, so only the mean of many is a prediction. A state's shares are as the DFT code divides it among the atoms, and another division would give other shares.", "zero_of_the_shifts": "The blank only adds HfO₂ to HfO₂, which should shift nothing, yet its vacuum step lies 0.26 ± 0.05 V from that of the stack with no layer, for an unknown cause. So the zero of these shifts is unsure by about that much, and those from the blank were mostly more negative than the measured ones.", "threshold_shift_of_all_cells_V": {"mean": -1.679, "standard_error": 0.126, "cells": 123, "mean_from_the_stack_with_no_layer": -1.419}, "r2SCAN": {"vacuum_step_hafnia_less_silica_eV": -0.038, "slab_gap_eV": 3.645, "highest_filled_state_shares": {"Si": 0.0, "O": 0.95, "Hf": 0.05, "Cs": 0.0, "Ga": 0.0}, "lowest_empty_state_shares": {"Si": 0.09, "O": 0.59, "Hf": 0.04, "Cs": 0.24, "Ga": 0.03}, "threshold_shift_V": -2.364, "largest_force_left_eV_per_angstrom": 0.098, "dopants": {"Cs": {"effective_coordination_number": 6.2, "oxygen_bond_angstrom": 3.105, "share_of_its_oxygens_on_Si": 0.46, "share_of_its_oxygens_on_Hf": 0.63}, "Ga": {"effective_coordination_number": 4.35, "oxygen_bond_angstrom": 1.879, "share_of_its_oxygens_on_Si": 0.0, "share_of_its_oxygens_on_Hf": 1.0}}, "Si_O_Si_bridges": 47, "oxygens_on_one_Si": 3, "O_O_bonds": 0}, "structure_from_the_learned_potentials": {"cell_angstrom": [10.5, 10.5, 30.0], "elements": "Si O O O O O Si Si Si O O Si O O O O Si O Si O O Si Si O O O Si O O Si O O Si Si O Si O Si O O Si Si Si O O O O O Si O O O O O O O O O Si O O O Si O Si O Si O O O Si O Hf Hf Hf O O O O O O O O O O O O Hf Hf Hf O O Hf Hf Hf O Hf Hf O Hf Hf O O O O O Hf O O O Hf Hf O Hf O O O Hf O Hf O O O O O O O O Hf O O O O O O Hf Hf Hf O Hf O O O O Cs Cs O Cs Cs O O O Ga O O Ga Cs Cs", "tags": "11100010111010010101100000010100011110001100100101010010101101101001010122221122211221111112112221212121112211112111221221111222221221212221112211111111111111", "positions_angstrom": [[9.734, 6.086, 11.054], [9.136, 5.117, 9.89], [4.632, 9.809, 10.042], [1.648, 9.165, 5.68], [3.771, 7.743, 5.302], [7.476, 1.032, 5.943], [2.422, 1.895, 12.019], [8.667, 5.42, 8.356], [7.4, 6.463, 12.849], [0.936, 1.33, 11.833], [5.559, 3.529, 11.236], [5.131, 8.196, 6.089], [9.391, 7.611, 10.621], [7.151, 5.95, 8.237], [3.136, 3.356, 7.246], [7.12, 6.038, 14.365], [9.757, 3.975, 6.334], [8.865, 5.774, 12.408], [4.71, 3.02, 7.218], [3.56, 1.876, 10.832], [1.98, 4.235, 9.505], [0.182, 9.459, 6.296], [2.316, 7.725, 5.999], [6.136, 0.165, 7.966], [9.752, 8.157, 5.959], [8.655, 4.036, 7.523], [6.038, 0.501, 6.406], [3.603, 9.013, 12.381], [9.465, 2.635, 5.529], [2.112, 4.69, 11.052], [4.958, 1.707, 6.28], [1.26, 6.576, 5.579], [10.224, 6.617, 6.144], [3.364, 9.059, 10.743], [4.944, 4.46, 13.635], [5.041, 2.329, 10.302], [7.52, 8.043, 12.454], [5.891, 5.716, 7.248], [1.317, 1.88, 8.547], [0.708, 3.971, 7.051], [6.11, 10.292, 9.565], [5.035, 4.817, 12.08], [0.189, 0.71, 8.706], [9.818, 6.382, 7.715], [7.343, 9.375, 10.149], [0.458, 9.828, 7.872], [9.933, 0.17, 5.58], [6.205, 1.196, 10.425], [9.016, 1.282, 6.297], [2.056, 3.494, 12.188], [6.062, 6.858, 6.074], [10.186, 0.304, 10.125], [9.345, 1.273, 7.917], [4.539, 5.926, 8.139], [3.467, 7.612, 9.975], [2.402, 7.455, 7.609], [1.102, 9.556, 12.925], [9.585, 5.311, 5.406], [0.499, 10.238, 11.496], [3.588, 5.308, 11.412], [4.741, 8.423, 7.66], [1.884, 9.701, 10.557], [8.399, 8.774, 11.277], [5.104, 2.772, 8.762], [2.593, 9.826, 13.461], [5.697, 9.625, 5.583], [1.774, 3.389, 8.116], [0.821, 5.696, 11.332], [5.662, 4.224, 6.648], [6.192, 5.938, 11.871], [3.788, 7.325, 8.416], [9.397, 9.796, 12.013], [4.434, 4.696, 24.258], [7.934, 9.948, 24.276], [6.184, 2.031, 23.161], [7.934, 0.916, 22.884], [5.984, 4.797, 20.339], [7.736, 8.714, 15.827], [6.186, 8.654, 24.645], [4.435, 3.443, 22.673], [7.938, 8.698, 22.691], [7.7, 0.163, 19.812], [4.186, 4.463, 16.203], [6.182, 5.843, 24.69], [6.181, 0.597, 24.697], [1.037, 1.653, 18.944], [10.488, 8.724, 16.514], [4.015, 5.778, 17.722], [1.906, 8.682, 16.959], [4.291, 8.452, 20.555], [6.356, 7.728, 20.94], [4.434, 0.915, 22.876], [8.207, 8.895, 20.58], [8.733, 9.31, 17.21], [4.434, 9.95, 24.273], [0.934, 0.917, 22.877], [0.934, 4.697, 24.263], [6.723, 6.387, 19.248], [4.436, 8.695, 22.689], [5.991, 4.682, 15.449], [7.932, 4.695, 24.261], [1.313, 7.815, 18.69], [2.684, 0.6, 24.694], [6.157, 5.706, 17.344], [6.184, 2.248, 20.896], [3.394, 4.639, 19.18], [2.686, 7.286, 23.17], [9.68, 3.404, 24.636], [9.424, 2.356, 20.983], [9.14, 0.849, 17.251], [4.39, 3.427, 20.451], [0.991, 8.415, 20.498], [9.687, 8.656, 24.646], [7.773, 3.613, 20.52], [7.997, 8.009, 18.746], [10.041, 9.843, 19.966], [7.935, 6.171, 22.878], [9.683, 2.034, 23.165], [2.67, 7.282, 21.088], [9.686, 7.287, 23.171], [2.686, 5.844, 24.691], [2.496, 9.765, 20.609], [4.816, 10.183, 19.841], [9.693, 7.533, 21.079], [2.854, 2.225, 21.043], [2.685, 3.404, 24.629], [0.929, 3.444, 22.679], [9.685, 0.599, 24.698], [2.684, 2.033, 23.159], [7.934, 3.444, 22.676], [2.726, 10.272, 17.726], [9.684, 5.844, 24.691], [0.936, 6.168, 22.877], [8.15, 2.721, 18.738], [0.934, 8.694, 22.689], [9.652, 1.24, 19.323], [0.934, 9.951, 24.272], [6.185, 7.286, 23.169], [6.183, 3.402, 24.63], [2.841, 0.841, 19.443], [4.444, 2.093, 18.947], [2.858, 6.943, 16.656], [4.435, 6.169, 22.872], [2.684, 8.656, 24.643], [2.367, 6.369, 14.01], [8.62, 2.492, 11.656], [2.756, 9.348, 14.964], [2.319, 2.149, 16.102], [0.773, 4.739, 20.173], [8.362, 5.309, 19.64], [7.239, 3.213, 15.787], [3.007, 0.969, 13.254], [6.027, 0.914, 19.259], [4.749, 7.231, 18.995], [6.357, 0.757, 17.435], [7.621, 1.985, 17.088], [9.382, 5.823, 16.607], [5.784, 10.155, 14.723]]}, "structure_after_r2SCAN": {"cell_angstrom": [10.5, 10.5, 30.0], "elements": "Si O O O O O Si Si Si O O Si O O O O Si O Si O O Si Si O O O Si O O Si O O Si Si O Si O Si O O Si Si Si O O O O O Si O O O O O O O O O Si O O O Si O Si O Si O O O Si O Hf Hf Hf O O O O O O O O O O O O Hf Hf Hf O O Hf Hf Hf O Hf Hf O Hf Hf O O O O O Hf O O O Hf Hf O Hf O O O Hf O Hf O O O O O O O O Hf O O O O O O Hf Hf Hf O Hf O O O O Cs Cs O Cs Cs O O O Ga O O Ga Cs Cs", "tags": "11100010111010010101100000010100011110001100100101010010101101101001010122221122211221111112112221212121112211112111221221111222221221212221112211111111111111", "positions_angstrom": [[9.74, 6.157, 11.012], [9.141, 5.137, 9.886], [4.677, 9.837, 10.01], [1.648, 9.165, 5.68], [3.771, 7.743, 5.302], [7.476, 1.032, 5.943], [2.429, 2.002, 11.966], [8.667, 5.42, 8.356], [7.365, 6.637, 12.707], [0.957, 1.405, 11.778], [5.559, 3.582, 11.252], [5.131, 8.196, 6.089], [9.424, 7.67, 10.518], [7.151, 5.95, 8.237], [3.136, 3.356, 7.246], [7.067, 6.426, 14.254], [9.757, 3.975, 6.334], [8.84, 5.91, 12.359], [4.71, 3.02, 7.218], [3.545, 1.966, 10.767], [1.969, 4.265, 9.491], [0.182, 9.459, 6.296], [2.316, 7.725, 5.999], [6.136, 0.165, 7.966], [9.752, 8.157, 5.959], [8.655, 4.036, 7.523], [6.038, 0.501, 6.406], [3.668, 9.115, 12.342], [9.465, 2.635, 5.529], [2.112, 4.769, 11.032], [4.958, 1.707, 6.28], [1.26, 6.576, 5.579], [10.224, 6.617, 6.144], [3.404, 9.112, 10.716], [5.035, 4.63, 13.629], [5.054, 2.384, 10.312], [7.496, 8.182, 12.271], [5.891, 5.716, 7.248], [1.317, 1.88, 8.547], [0.708, 3.971, 7.051], [6.147, 10.356, 9.566], [5.055, 4.907, 12.059], [0.189, 0.71, 8.706], [9.818, 6.382, 7.715], [7.452, 9.502, 10.043], [0.458, 9.828, 7.872], [9.933, 0.17, 5.58], [6.211, 1.247, 10.449], [9.016, 1.282, 6.297], [2.038, 3.583, 12.171], [6.062, 6.858, 6.074], [10.193, 0.316, 10.124], [9.345, 1.273, 7.917], [4.539, 5.926, 8.139], [3.48, 7.652, 9.967], [2.402, 7.455, 7.609], [1.198, 9.672, 12.918], [9.585, 5.311, 5.406], [0.557, 10.294, 11.486], [3.595, 5.363, 11.39], [4.741, 8.423, 7.66], [1.918, 9.747, 10.523], [8.473, 8.867, 11.172], [5.104, 2.772, 8.762], [2.7, 9.984, 13.402], [5.697, 9.625, 5.583], [1.774, 3.389, 8.116], [0.826, 5.78, 11.299], [5.662, 4.224, 6.648], [6.189, 6.03, 11.748], [3.788, 7.325, 8.416], [9.496, 9.785, 12.011], [4.978, 5.427, 24.129], [8.478, 10.68, 24.148], [6.728, 2.763, 23.033], [8.478, 1.648, 22.755], [6.495, 5.512, 20.251], [8.092, 9.511, 15.636], [6.73, 9.385, 24.517], [4.979, 4.174, 22.544], [8.482, 9.429, 22.562], [8.274, 0.851, 19.773], [4.333, 5.007, 16.224], [6.726, 6.575, 24.562], [6.725, 1.329, 24.569], [1.587, 2.35, 18.806], [10.764, 9.574, 16.613], [4.345, 6.443, 17.67], [2.181, 9.307, 16.935], [4.822, 9.16, 20.422], [6.872, 8.401, 20.796], [4.978, 1.647, 22.747], [8.734, 9.54, 20.452], [8.9, 10.187, 17.125], [4.978, 10.682, 24.144], [1.478, 1.648, 22.748], [1.478, 5.429, 24.135], [7.152, 7.057, 19.072], [4.98, 9.427, 22.561], [6.116, 5.074, 15.441], [8.477, 5.427, 24.133], [1.743, 8.429, 18.656], [3.228, 1.331, 24.565], [6.455, 6.262, 17.193], [6.734, 2.946, 20.804], [3.861, 5.322, 19.178], [3.23, 8.017, 23.042], [10.225, 4.135, 24.508], [9.974, 3.122, 20.823], [9.75, 1.685, 17.107], [4.928, 4.109, 20.342], [1.519, 9.168, 20.416], [10.231, 9.388, 24.518], [8.289, 4.357, 20.404], [8.365, 8.742, 18.579], [10.579, 10.57, 19.895], [8.479, 6.903, 22.749], [10.227, 2.766, 23.037], [3.209, 8.025, 20.97], [10.23, 8.018, 23.043], [3.23, 6.576, 24.562], [3.056, 10.488, 20.407], [5.368, 10.869, 19.649], [10.224, 8.232, 20.948], [3.434, 2.864, 20.878], [3.229, 4.136, 24.5], [1.474, 4.175, 22.551], [10.229, 1.331, 24.569], [3.228, 2.764, 23.031], [8.478, 4.176, 22.548], [3.169, 10.921, 17.513], [10.228, 6.576, 24.563], [1.48, 6.9, 22.748], [8.528, 3.363, 18.664], [1.478, 9.426, 22.561], [10.205, 1.944, 19.228], [1.478, 10.682, 24.144], [6.729, 8.018, 23.041], [6.727, 4.133, 24.502], [3.429, 1.54, 19.231], [5.091, 2.787, 18.779], [3.1, 7.51, 16.618], [4.98, 6.9, 22.744], [3.228, 9.388, 24.515], [2.575, 6.548, 14.111], [8.56, 2.445, 12.057], [2.91, 9.583, 14.904], [2.05, 2.674, 15.925], [1.228, 5.52, 20.022], [8.817, 6.008, 19.393], [7.449, 3.662, 15.682], [3.066, 1.119, 13.189], [6.63, 1.618, 19.227], [5.2, 7.935, 18.831], [7.141, 1.168, 17.42], [8.142, 2.648, 17.001], [9.477, 6.913, 16.034], [5.629, 10.715, 15.226]]}, "run_times": ["melt and quench of 2 cells with the learned potential PET-MAD, 64 runs (158 atoms): 3,193 to 6,081 s each on 4 vCPUs (AMD EPYC).", "r²SCAN relaxation, 125 runs (158 atoms): 126 to 1,366 s each on 16 vCPUs (AMD EPYC, Intel Xeon).", "HSE06 single point, 4 runs (158 atoms): 643 to 978 s each on 16 vCPUs (AMD EPYC, Intel Xeon)."]}